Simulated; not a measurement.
{"formula": "Y2RhAl8", "space_group": "P4/mmm", "property": "electric field gradients and quadrupole couplings", "method": {"name": "r²SCAN", "program": "dft", "known_error": "In our tests on 74 crystals, 83 quadrupole couplings of various elements lay typically 10% from the measured ones, and within 25% four times in five, though small ones can be far off."}, "notes": ["The gradients are for atoms at rest. Vzz is the tensor's principal value of largest size. A coupling is the size of eQVzz/h, for the isotope's tabulated quadrupole moment Q (Stone, IAEA, INDC(NDS)-0833, 2021). A site's number counts its element's sites in the structure's order."], "caution": "Some of these results are doubtful; see the notes after them.", "structure": {"cell": {"a": 4.259, "c": 11.156}, "sites": [["Y", "2g", 0, 0, 0.3097], ["Rh", "1a", 0, 0, 0], ["Al", "2e", 0, 0.5, 0.5], ["Al", "2h", 0.5, 0.5, 0.3049], ["Al", "4i", 0, 0.5, 0.1207]], "relaxed_in": "r²SCAN", "starting_structure": "a calculated one from the Alexandria database"}, "values": {"sites": {"Y": {"Vzz_1e21_V_per_m2": -0.42, "asymmetry": 0.0}, "Rh": {"Vzz_1e21_V_per_m2": -0.51, "asymmetry": 0.0}, "Al1": {"Vzz_1e21_V_per_m2": 2.28, "asymmetry": 0.29, "Vzz_axis": "at right angles to c", "isotope": "27Al", "quadrupole_coupling_size_MHz": 8.07, "highest_NQR_line_MHz": 2.38}, "Al2": {"Vzz_1e21_V_per_m2": 1.67, "asymmetry": 0.0, "Vzz_axis": "along c", "isotope": "27Al", "quadrupole_coupling_size_MHz": 5.93, "highest_NQR_line_MHz": 1.78}, "Al3": {"Vzz_1e21_V_per_m2": 4.02, "asymmetry": 0.5, "Vzz_axis": "at right angles to c", "isotope": "27Al", "quadrupole_coupling_size_MHz": 14.3, "highest_NQR_line_MHz": 4.1}}}, "ground_state": {"method": "r²SCAN", "program": "dft", "energy_above_hull_meV_per_atom": 24, "magnetic_order": "none"}, "notes_on_the_results": {"notes": ["By Löwdin's projections, Al1's p orbital along the axis of Vzz holds 0.60 electrons, and the two across it 0.74 each on average; Al2's p orbital along the axis of Vzz holds 0.66 electrons, and the two across it 0.75 each on average; Al3's p orbital along the axis of Vzz holds 0.55 electrons, and the two across it 0.76 each on average. These counts move charge from anions to cations, so they compare only between sites with like neighbours, and to about 0.03 electron. In our tests such counts followed large changes of a gradient, but not always those of about 10%.", "At Y and Rh, a coarser mesh of k-points may change the gradient by up to a quarter, or by 0.04 × 10²¹ V/m² where it is small."]}, "run_times": {"this_property": ["r²SCAN single point with electric field gradients (11 atoms, 968 k-points): 7 s on 16 vCPUs (AMD EPYC).", "r²SCAN single point with electric field gradients (11 atoms, 432 k-points): 10 s on 4 vCPUs (AMD EPYC).", "r²SCAN single point (11 atoms, 432 k-points): 11 s on 4 vCPUs (AMD EPYC).", "Together these used 3.3 vCPU-minutes."]}}